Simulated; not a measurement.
{"property": "adsorption energy", "adsorbate": "InMe2Cl", "adsorbate_name": "chlorodimethylindium", "adsorbate_formula": "C2H6ClIn", "surface": "α-cristobalite SiO₂(101) with 4.9 single silanols per nm²", "series": ["Adsorption of compounds of In on α-cristobalite SiO₂(101) with 4.9 single silanols per nm², changing the ligands", "Adsorption of the compounds MMe2Cl on α-cristobalite SiO₂(101) with 4.9 single silanols per nm², changing the central atom M", "Adsorption of InMe2Cl on the metals, nitrides and oxides that meet in selective deposition, changing the surface"], "definition": "The energy of the slab with one adsorbate, less those of the relaxed clean slab and the free adsorbate, so that a negative one means binding. It has no zero-point, thermal or spin–orbit term.", "method": "Plane-wave PAW DFT, with a dipole correction and Gaussian smearing of 0.01 eV, extrapolated to none. r²SCAN+rVV10 relaxed the slabs at a cutoff of 570 eV with the Γ point. rev-vdW-DF2, RPBE-D3, HSE06-D3 and ωB97M-V are self-consistent single points on those structures, at 510 eV (570 for ωB97M-V). D3 is the dftd3 library's, with zero damping for RPBE and Becke–Johnson damping for HSE06. The free adsorbate is in a box, at Γ, relaxed from a conformer that the learned potential OrbMol chose. The DFT code's cutoffs are the middle of a smooth edge, and its single points have its search for lower electronic states. The slab's runs have no spin, and that with the adsorbate was tested for a magnetic state.", "slab": "The slab was cut from the bulk crystal, with two sheets of tetrahedra. Its lowest layers are held at the bulk's places, and their cut bonds are capped with H. Its top was annealed with the learned potential PET-MAD-S 1.6, and r²SCAN+rVV10 then chose among several forms. Its cell has 64 O, 32 Si and 16 H, and one adsorbate on one side, which is 0.61 per nm².", "search": "The learned potential PET-MAD with D3 and another learned potential proposed poses from 240 starts and 48 further moves. DFT took a few steps in 10 trials, and went on to relax 5. The search was for the whole molecule, and didn't look for its reactions, whose products may lie much lower. Starts were put in contact, so a barrier may lie between the gas and a structure here.", "known_errors": "Against 14 measured energies of small molecules on hydroxylated silica, r²SCAN+rVV10 failed our check. It missed them by 0.51 eV on average (95% of their mean), mostly binding too strongly, and changes between like cases by 0.30 eV (326%). The other methods' errors in the energies were 83% in rev-vdW-DF2, 78% in RPBE-D3, 101% in HSE06-D3 and 93% in ωB97M-V. All but one of those cases set a powder against the best site of a small patch of glass, which has deep hollows and strained Si. They leave out additions across a Si–O bond, by a rule made after the first results. On quartz, the one crystal, r²SCAN+rVV10's error was 5%. None of those adsorbates had Cl or In. In 76 adsorptions of molecules on silicon and, less often, its oxide and nitride, mostly weak ones, the mean differences from our values corrected to CCSD(T) were 8% (0.05 eV) for r²SCAN+rVV10, 10% for rev-vdW-DF2, 12% for ωB97M-V, 15% for RPBE-D3 and 17% for HSE06-D3. In 70 random cases, two searches that were at least as thorough as this one differed by over 0.05 eV in five (by up to 1.2 eV, or about 50%), and in a sixth only one of them found a minimum with the molecule whole. So a lower structure is missed in a few per cent or more. In 25 cases, 1.3 to 2 times the area moved the energy by 0.02 eV on average (1%), and 0.19 at most. In 27 cases on nine crystalline faces, a slab half as thick again moved it by 0.01 eV on average (1%) and 0.08 at most, but on rutile TiO₂(110) the thickness moved it by up to 0.3 eV (12%).", "notes": ["The energies count from a single molecule, but its vapour can be largely dimers or larger clusters, from which it would bind less strongly."], "adsorption_energy_eV": {"r²SCAN+rVV10": -1.25, "rev-vdW-DF2": -1.08, "RPBE-D3": -0.96, "HSE06-D3": -1.28, "ωB97M-V": -1.21}, "agreement": "The 5 functionals agree on the sign. They span 0.32 eV, or 26% of r²SCAN+rVV10's value.", "log10_of_the_desorption_rate_per_s": {"about": "Only an estimate, which takes the binding energy for the barrier. Its prefactor of 1e16 per second is assumed, and could be off by two or three powers of ten. Each 0.1 eV of error in the energy is about another, and r²SCAN+rVV10 mostly binds too strongly, so the true rate is probably higher, and may lie outside the range. A reaction may come first.", "150 °C": {"r²SCAN+rVV10": 1, "range_over_the_functionals": [1, 5]}, "300 °C": {"r²SCAN+rVV10": 5, "range_over_the_functionals": [5, 8]}}, "in_r²SCAN+rVV10": {"geometry": {"about": "A bond here is a distance within 0.4 Å of the sum of two covalent radii, or 0.3 Å with H.", "binding": "Its In is bonded to 1 O of the surface. It accepts 2 hydrogen bonds.", "bonds_to_the_surface": {"adsorbate In (which had bonds to 2 C and 1 Cl) to surface O (which had bonds to 1 H and 1 Si)": {"ang": [2.35], "bond_index_ICOBI": [0.26]}}, "hydrogen_bonds_ang": [{"surface O–H···Cl": 2.14}, {"surface O–H···Cl": 2.25}], "height_of_its_lowest_C_over_the_outermost_O_ang": 1.29, "its_most_changed_bonds_free_and_adsorbed_ang": {"In–Cl": [[2.38, 2.493]]}, "angles_free_and_adsorbed_deg": {"at its bonded In": [[108.7, 109.0, 142.3], [102.8, 107.4, 145.9]]}, "largest_move_in_the_slab_but_for_H_ang": {"O": 0.43}, "shortest_distance_to_its_periodic_images_ang": 8.19}, "parts_of_the_energy_eV": {"straining_the_slab": 0.31, "straining_the_adsorbate": 0.13, "joining_the_two_in_those_shapes": -1.69}, "rVV10's_term_within_the_whole_eV": -0.29, "bader_charges_e": {"net_on_the_adsorbate's_atoms": 0.03, "at_its_closest_bonds_before_and_after": {"adsorbate In (which had bonds to 2 C and 1 Cl)": [1.31, 1.38], "surface O (which had bonds to 1 H and 1 Si)": [-1.46, -1.46]}}, "dipole_of_the_free_adsorbate_debye": 3.9, "shift_of_the_vacuum_level_on_adsorption_eV": -0.03, "other_relaxed_structures": [{"binding": "Its In is near enough to the surface's O for a long or partial bond. It accepts 2 hydrogen bonds.", "closest_bonds": ["adsorbate In (which had bonds to 2 C and 1 Cl) to surface O (which had bonds to 2 Si), 2.66 Å"], "energy_from_the_same_zero_eV": -1.05}], "structure": {"about": "In Å, from the slab's nearest atom, with z along the outward normal.", "cell_ang": [[12.857, 0.0, 0.0], [-2.052, 12.692, 0.0], [0.0, 0.0, 29.0]], "adsorbate": ["In 2.58 -3.20 1.44", "C 4.34 -2.64 2.51", "H 4.09 -2.44 3.55", "H 4.74 -1.73 2.07", "H 5.09 -3.43 2.47", "C 1.22 -4.77 0.96", "H 0.22 -4.36 0.86", "H 1.51 -5.23 0.01", "H 1.23 -5.53 1.74", "Cl 1.31 -1.05 1.33"], "nearest_atoms_of_the_slab": ["H 0.00 0.00 0.00", "H 2.68 0.26 0.12", "O 3.64 -2.85 -0.64", "H 4.57 -2.63 -0.46", "O -0.78 -3.93 -1.70", "O 1.76 -3.74 -2.32", "O 2.98 -7.11 -1.69", "O -0.35 0.53 -0.74", "O -2.38 -5.64 -0.35", "O 0.40 -7.25 -2.13", "H -1.93 -6.47 -0.13", "O 3.39 0.82 -0.23", "O 6.67 -2.51 -0.40", "H 7.06 -3.37 -0.21", "Si 3.32 -3.41 -2.17", "Si 1.72 -8.13 -1.78", "Si -2.03 -4.95 -1.78", "O 4.14 -4.78 -2.35", "Si 0.28 -3.13 -2.62", "O 1.38 -8.86 -0.37", "O 0.40 -1.57 -2.23", "Si 4.03 -6.36 -2.66"]}}, "orbital_levels_from_the_vacuum_eV": {"about": "A thin slab's edges differ from a thick crystal's, and may be those of either face. An empty level within 1.2 eV of the vacuum is left out.", "r²SCAN+rVV10": {"clean_slab_over_the_whole_zone": {"highest_filled": -8.31, "lowest_empty": -1.59}, "free_adsorbate": {"highest_filled": -6.61, "lowest_empty": -1.68}, "with_the_adsorbate_on_the_mesh": {"highest_filled": -6.83, "lowest_empty": -1.6, "shares_of_those_on_the_adsorbate": [0.97, 0.15]}}, "HSE06": {"clean_slab_over_the_whole_zone": {"highest_filled": -9.17, "lowest_empty": -1.4}, "free_adsorbate": {"highest_filled": -7.2, "lowest_empty": -1.59}, "with_the_adsorbate_on_the_mesh": {"highest_filled": -7.36, "lowest_empty": -1.42, "shares_of_those_on_the_adsorbate": [0.97, 0.23]}}}, "runs_below": "They are those on the slab with its adsorbate, and any that ran out of memory. The references' had like inputs, and are left out with their warnings. The first steps were stopped after six on purpose, which the DFT code can call a failure.", "run_times": ["relaxations with a learned potential, and not DFT (122 atoms): 46 s on one shared H100.", "search for poses with the learned potential PET-MAD-S 1.6.0 and D3 (122 atoms): 1,685 s on 16 vCPUs (AMD EPYC).", "r²SCAN+rVV10 first steps from several poses in the DFT code, 3 runs (122 atoms): 196 to 490 s each on 8 vCPUs (AMD EPYC).", "r²SCAN+rVV10 relaxation, 5 runs (122 atoms): 283 to 496 s each on 8 vCPUs (AMD EPYC).", "run in the DFT code that needed more memory, 2 runs: 110 to 181 s each on 8 vCPUs (AMD EPYC).", "r²SCAN+rVV10 single point, 2 runs (122 atoms): 102 to 166 s each on 16 vCPUs (AMD EPYC).", "rev-vdW-DF2 and RPBE single points (122 atoms): 48 s on 8 vCPUs (Intel Xeon).", "HSE06 single point (122 atoms): 12 s on one H200.", "ωB97M-V single point (122 atoms): 19 s on one H200."]}